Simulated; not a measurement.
{"formula": "C16H12BrNO", "space_group": "P-1", "property": "spin–orbit splittings at the band edges", "method": {"name": "r²SCAN with spin–orbit coupling", "program": "dft", "known_error": "In our tests on 11 semiconductors with no atom heavier than tellurium, r²SCAN's split-off energies were typically 5% under the measured ones (in Carrier and Wei, arXiv:cond-mat/0403409), while its gaps are usually too narrow, and its spin splittings have had only one test against measurement (Sakano et al., arXiv:1205.3005)."}, "notes": ["The bands, and so the gap, were made self-consistent with spin–orbit coupling, with no atom moved.", "The crystal has an inversion, which with time reversal keeps every level twofold, so no band's spins are split.", "The remaining notes are on the crystal's structure and ground state.", "In a crystal of molecules, the gap in r²SCAN+rVV10 was typically 35 to 45% narrower than by G₀W₀ in our tests."], "values": {"r²SCAN_gap_without_the_coupling_eV": 2.94, "r²SCAN_gap_with_the_coupling_eV": 2.94, "valence_top_at": "Γ", "conduction_bottom_at": "Γ", "valence_spin_splitting_meV": 0, "valence_spin_splitting_coefficient_α_eV_Å": 0, "conduction_spin_splitting_meV": 0, "conduction_spin_splitting_coefficient_α_eV_Å": 0}, "structure": {"cell": {"a": 4.43, "b": 9.414, "c": 14.883, "alpha": 88.54, "beta": 84.26, "gamma": 87.63}, "sites": [["C", "2i", 0.0031, 0.2543, 0.0489], ["C", "2i", 0.066, 0.7539, 0.7891], ["C", "2i", 0.0857, 0.7803, 0.4008], ["C", "2i", 0.0923, 0.9582, 0.6744], ["C", "2i", 0.1305, 0.8061, 0.8718], ["C", "2i", 0.1315, 0.3573, 0.2115], ["C", "2i", 0.1334, 0.9627, 0.28], ["C", "2i", 0.1575, 0.1338, 0.5521], ["C", "2i", 0.1739, 0.649, 0.4381], ["C", "2i", 0.198, 0.3661, 0.0488], ["C", "2i", 0.212, 0.8137, 0.7018], ["C", "2i", 0.2273, 0.8286, 0.3168], ["C", "2i", 0.2612, 0.4174, 0.1313], ["C", "2i", 0.3994, 0.5647, 0.3932], ["C", "2i", 0.4568, 0.3875, 0.6898], ["C", "2i", 0.4594, 0.7417, 0.2726], ["H", "2i", 0.0591, 0.6161, 0.5025], ["H", "2i", 0.182, 0.3983, 0.2756], ["H", "2i", 0.184, 0.7417, 0.6468], ["H", "2i", 0.2432, 0.0021, 0.2165], ["H", "2i", 0.2856, 0.8917, 0.8742], ["H", "2i", 0.2961, 0.412, 0.9858], ["H", "2i", 0.2763, 0.4525, 0.7247], ["H", "2i", 0.407, 0.9449, 0.5629], ["H", "2i", 0.4115, 0.505, 0.1335], ["H", "2i", 0.4578, 0.8196, 0.7044], ["H", "2i", 0.4262, 0.2219, 0.7912], ["H", "2i", 0.4645, 0.4621, 0.4218], ["O", "2i", 0.2961, 0.1687, 0.4784], ["N", "2i", 0.2304, 0.0078, 0.594], ["Br", "2i", 0.0894, 0.8148, 0.0637]], "relaxed_in": "r²SCAN+rVV10", "starting_structure": "a measured one from the Crystallography Open Database"}, "ground_state": {"method": "r²SCAN+rVV10", "program": "dft", "energy_above_hull_meV_per_atom": 201, "magnetic_order": "none"}, "notes_on_the_results": {"notes": ["Without the coupling, neither edge is a threefold level that lies clear of the other bands, so no split-off energy is given."]}, "run_times": {"this_property": ["r²SCAN single point, 2 runs (62 atoms): 10 s (64 k-points) and 14 s (20 k-points) on 16 vCPUs.", "r²SCAN single point with band energies, 2 runs (62 atoms, 20 k-points): 15 s (bands at 7 k-points) and 33 s (bands at 73 k-points) on 16 vCPUs (Intel Xeon).", "r²SCAN+SOC single point with band energies (62 atoms, 20 k-points, with a search for the band edges over many further k-points): 39 s on 16 vCPUs (Intel Xeon).", "Together these used 30 vCPU-minutes."]}}